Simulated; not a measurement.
{"formula": "LaOSe", "space_group": "I4/mmm", "property": "spin–orbit splittings at the band edges", "method": {"name": "r²SCAN with spin–orbit coupling", "program": "dft", "known_error": "In our tests on 11 semiconductors with no atom heavier than tellurium, r²SCAN's split-off energies were typically 5% under the measured ones (in Carrier and Wei, arXiv:cond-mat/0403409), while its gaps are usually too narrow, and its spin splittings have had only one test against measurement (Sakano et al., arXiv:1205.3005)."}, "notes": ["The bands, and so the gap, were made self-consistent with spin–orbit coupling, with no atom moved.", "The crystal has an inversion, which with time reversal keeps every level twofold, so no band's spins are split.", "Coordinates of k are in the reciprocal axes of the conventional cell.", "The remaining notes are on the crystal's structure and ground state.", "The gap in r²SCAN is typically 20 to 30% too narrow, by our tests."], "structure": {"cell": {"a": 4.127, "c": 15.758}, "sites": [["La", "4e", 0, 0, 0.172], ["O", "4d", 0, 0.5, 0.25], ["Se", "4e", 0, 0, 0.4249]], "relaxed_in": "r²SCAN", "starting_structure": "a calculated one from the Alexandria database"}, "values": {"r²SCAN_gap_without_the_coupling_eV": 1.42, "r²SCAN_gap_with_the_coupling_eV": 1.27, "valence_top_at": "zone-boundary point k = (0, 0, 1)", "conduction_bottom_at": "zone-boundary point k = (0, 0, 1)", "valence_spin_splitting_meV": 0, "valence_spin_splitting_coefficient_α_eV_Å": 0, "conduction_spin_splitting_meV": 0, "conduction_spin_splitting_coefficient_α_eV_Å": 0}, "ground_state": {"method": "r²SCAN", "program": "dft", "energy_above_hull_meV_per_atom": 40, "magnetic_order": "none"}, "notes_on_the_results": {"notes": ["Without the coupling, neither edge is a threefold level that lies clear of the other bands, so no split-off energy is given.", "The remaining notes are on the crystal's structure and ground state.", "Another structure of this formula, one built by analogy with a form of LaOS, in space group Cmce, lies 11 meV per atom below the crystal."]}, "run_times": {"this_property": ["r²SCAN+SOC single point with band energies (6 atoms, 64 k-points, with a search for the band edges over many further k-points): 8 s on 16 vCPUs (Intel Xeon)."]}}